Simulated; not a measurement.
{"formula": "AgSnO(PO4)", "space_group": "C2/c", "property": "point defect", "of": {"defect": "Ag on Sn's site"}, "method": {"name": "DD-RSH-CAM supercell at one k-point, with the atoms held where r²SCAN left them after a search in PBEsol, and corrected for its size", "program": "VASP 6.6.1, with our DFT code for the band gap and the permittivities, and pydefect 0.10.1 for the correction"}, "notes": ["Charges from +1 to −3 were calculated, in a supercell of 80 atoms whose images lie 10.3 Å apart. There, at one mean-value k-point, away from Γ, VASP relaxed 19 defect structures with PBEsol, and then, with r²SCAN, the best at each charge that the defect held. A relaxation stops, often at its first step in the second functional, once it is predicted to gain under 4 meV more in the first or 8 meV in the second, and that gain is counted. One that runs out of steps may have up to 50 meV left. The size correction (after Kumagai and Oba) uses a static permittivity of 8.1 to 11.5 by axis.", "Where Ag has a partly filled d or f shell, its levels are less sure, since its structures and spins come from semilocal functionals, and a hybrid too can misplace such a shell.", "Each charge's spin was chosen at a k-point that splits degenerate levels, and in PBEsol unless another came close there, so a higher one may be the true one. Only the nearest neighbours are listed, so longer bonds may be left out.", "The remaining notes are on the crystal's structure and ground state.", "r²SCAN puts Cu's and Ag's filled d levels too high, so such a compound's gap is typically 0.8 to 1.5 eV too narrow, and can close."], "caution": "Some of these results are doubtful; see the notes after them.", "values": {"host_band_gap_eV": 5.1, "stable_charges": [1, 0, -1, -2, -3], "transition_levels": [{"charges": "+1/0", "above_valence_band_eV": 0.2, "below_conduction_band_eV": 4.9}, {"charges": "0/-1", "above_valence_band_eV": 1.05, "below_conduction_band_eV": 4.04}, {"charges": "-1/-2", "above_valence_band_eV": 2.22, "below_conduction_band_eV": 2.88}, {"charges": "-2/-3", "above_valence_band_eV": 4.44, "below_conduction_band_eV": 0.66}]}, "structure": {"cell": {"a": 6.944, "b": 8.795, "c": 7.253, "beta": 116.1}, "sites": [["Ag", "4e", 0, 0.3363, 0.25], ["Sn", "4a", 0, 0, 0], ["P", "4e", 0, 0.6818, 0.25], ["O", "4e", 0, 0.0827, 0.25], ["O", "8f", 0.0905, 0.2173, 0.6317], ["O", "8f", 0.1779, 0.4233, 0.9006]], "relaxed_in": "r²SCAN", "starting_structure": "a calculated one from the Alexandria database"}, "ground_state": {"method": "r²SCAN", "program": "our DFT code", "energy_above_hull_meV_per_atom": 30, "magnetic_order": "none"}, "notes_on_the_results": {"notes": ["VASP then ran DD-RSH-CAM on five of the defect's structures and on the perfect cell, with the atoms held. Those are the states that were stable in r²SCAN or might become so, with any other spin that lay lowest in PBEsol but that neither of the two could hold, and the hybrid hasn't tested any other charge. The valence-band top is the perfect cell's highest level, moved by r²SCAN's step from its k-point to the true top, and the gap of 5.1 eV is DD-RSH-CAM's by our DFT code. These values leave out spin–orbit coupling, which narrows the ground state's gap by 0.06 eV. DD-RSH-CAM's share of exact exchange falls from 100% at short range to 29% at long range, which is the inverse of the crystal's electronic permittivity, and is half way between at 0.3 Å.", "As the Fermi level rises through the gap, the defect's charge goes from +1 to 0, then −1, then −2, then −3. (+1/0) lies 0.20 eV above the valence-band top and 4.90 eV below the conduction-band bottom. (0/−1) lies 1.05 eV above the valence-band top and 4.04 eV below the conduction-band bottom. (−1/−2) lies 2.22 eV above the valence-band top and 2.88 eV below the conduction-band bottom. (−2/−3) lies 4.44 eV above the valence-band top and 0.66 eV below the conduction-band bottom.", "Counting from the valence-band top, the study from r²SCAN's energies, in HSE06's gap of 3.2 eV, has (0/−1) at 0.17 eV; (−1/−2) at 2.00 eV. That puts (0/−1) 3.03 eV and (−1/−2) 1.19 eV below HSE06's conduction-band bottom.", "At a charge of −3, it has 4 O at 2.10 to 2.44 Å, where Sn had 6 O at 1.95 to 2.13 Å (of which 2 O are now 2.62 Å away). At a charge of −2, with one unpaired electron and 62% of the atoms' spin on one Ag, it has 4 O at 2.04 to 2.27 Å, where Sn had 6 O at 1.95 to 2.13 Å (of which 2 O are now 2.52 Å away). At a charge of −1, it has 4 O at 1.98 to 2.18 Å, where Sn had 6 O at 1.95 to 2.13 Å (of which 2 O are now 2.46 Å away). At a charge of 0, with one unpaired electron and 46% of the atoms' spin on one Ag, it has 4 O at 1.98 to 2.17 Å, where Sn had 6 O at 1.95 to 2.13 Å (of which 2 O are now 2.46 Å away). At a charge of +1, with two unpaired electrons and 82% of the atoms' spin on two O and two Ag, it has 5 O at 2.06 to 2.35 Å, where Sn had 6 O at 1.95 to 2.13 Å (of which 1 O is now 2.87 Å away), and lies 0.4 Å off the site, and one O atom has moved 2.1 Å off its site, and two O have formed a bond of 1.42 Å.", "At a charge of 0, DD-RSH-CAM leaves a force of 1.9 eV/Å, net of any in the perfect cell, on an atom, so that state might gain up to some tenths of an eV by relaxing.", "In the study in r²SCAN, the last hole at a charge of +1 is bound hardly more deeply, if at all, than one that traps itself in the perfect crystal, which gains 0.87 eV with its self-interaction avoided. So it may belong or pass to the host, and that charge may not be stable. In our tests on nine oxides of Zn, Cd or main-group metals, DD-RSH-CAM's gap was always wider than the measured one, by 0.7 eV on average. So this gap may be too wide, and levels may lie nearer one edge or both than is given."], "on_the_method": {"known_error": "This sort of defect wasn't checked systematically, but donors' levels deeper than 0.1 eV were 0.4 eV from measured ones on average, and anion vacancies' 0.2 eV."}}, "run_times": {"this_property": ["Our DFT code, r²SCAN DFPT permittivity and Born charges with their ground state (16 atoms, 84 k-points, further k-points of its own for the field's response): 51 s on 16 vCPUs (AMD EPYC).", "Our DFT code, RPA@r²SCAN dielectric matrix at one q-point with its ground state (16 atoms, 3 k-points, 830 empty bands, 150 eV screening cutoff): 16 s on 16 vCPUs (Intel Xeon).", "Our DFT code, DD-RSH-CAM single point (16 atoms, 48 k-points): 81 s on 16 vCPUs (Intel Xeon).", "Our DFT code, DD-RSH-CAM's screened stand-in single point with band energies (16 atoms, 48 k-points, bands at 2 k-points): 1.7 min on 16 vCPUs (Intel Xeon).", "Our DFT code, r²SCAN single point (16 atoms, 48 k-points): 16 s on 4 vCPUs (Intel Xeon).", "Our DFT code, HSE06 single point with band energies (16 atoms, 48 k-points, bands at 2 k-points): 29 s on 16 vCPUs (AMD EPYC).", "Our DFT code, r²SCAN single point with band energies (16 atoms, 100 k-points, bands at 4 k-points): 20 s on 4 vCPUs (Intel Xeon).", "Our DFT code, r²SCAN DFPT Γ-point phonons, permittivity and Born charges with their ground state (16 atoms, 84 k-points, further k-points of its own for the field's response): 1.9 min on 16 vCPUs (Intel Xeon).", "pydefect, finite-size charge corrections, 24 runs: 2 to 3 s each on 4 vCPUs, summing to 60 s.", "Its runs, timed or not, include those on the perfect crystal, and the semilocal search for the defect's structures."]}}